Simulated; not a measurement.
{"formula": "Na2NpN3", "space_group": "C2/m", "property": "effective masses", "method": {"name": "r²SCAN without spin–orbit coupling or phonons, as the bare bands' conductivity masses, averaged over each edge's carriers at 300 K", "program": "The DFT code and BoltzTraP2 26.3.1"}, "notes": ["A carrier's mass is the harmonic mean over directions.", "The distance to the next band is the least at one k-point, among the states within 0.1 eV of the edge.", "A density-of-states mass gives the effective density of states at 300 K, and can lie under the conductivity mass where a band isn't parabolic.", "In reality an actinide's 5f bands are much changed by spin–orbit coupling and by correlation, which are left out, so the figures for any edge that is made of them are only a rough guide.", "Coordinates of k are in the reciprocal axes of the conventional cell.", "The remaining notes are on the crystal's structure and ground state.", "With spin–orbit coupling a gap in r²SCAN is usually too narrow, so it needn't be nearer the real one than the gap without."], "caution": "Some of these results are doubtful; see the notes after them.", "values": {"electron_mass_mₑ": 13, "electron_masses_by_direction_mₑ": {"at 7° from a": 6.3, "at 7° from the normal to the ab plane": 26, "along b": 29}, "electron_density_of_states_mass_mₑ": 11, "effective_density_of_conduction_states_at_300_K_per_cm3": 9.7e+20, "conduction_bottom_at": "zone-boundary point k = (0, 0, 0.5)", "distance_to_the_next_conduction_band_eV": 0.03, "hole_mass_mₑ": 1.7, "hole_masses_by_direction_mₑ": {"at 7° from the normal to the bc plane": 1.3, "along b": 1.4, "at 7° from c": 4.0}, "hole_density_of_states_mass_mₑ": 2.8, "effective_density_of_valence_states_at_300_K_per_cm3": 1.2e+20, "valence_top_at": "near k = (0.61, 0, −0.29)", "distance_to_the_next_valence_band_eV": 0.26}, "structure": {"cell": {"a": 6.031, "b": 9.969, "c": 6.012, "beta": 111.77}, "sites": [["Na", "2a", 0, 0, 0], ["Na", "2d", 0, 0.5, 0.5], ["Na", "4g", 0, 0.3427, 0], ["Np", "4h", 0, 0.1684, 0.5], ["N", "4i", 0.1815, 0, 0.6985], ["N", "8j", 0.2582, 0.1968, 0.3099]], "relaxed_in": "r²SCAN", "starting_structure": "a calculated one from the Alexandria database"}, "ground_state": {"method": "r²SCAN", "program": "dft", "energy_above_hull_meV_per_atom": 50, "magnetic_order": "none"}, "notes_on_the_results": {"notes": ["HSE06 puts the conduction bottom near k = (0.4, 0, 0.1), so the electrons' masses may differ from these.", "The gap of these bands, 0.86 eV, is well under HSE06's with spin–orbit coupling, 1.63, so their edges may be other states than the real ones, or have other shapes.", "The remaining notes are on the crystal's structure and ground state.", "At its size, the gap in r²SCAN is typically 20 to 40% too narrow, by our tests, and can be under half the real one."], "on_the_method": {"known_error": "We have no test on bands as narrow as its electrons', whose masses depend strongly on the functional, and whose real carriers often hop as small polarons."}}, "run_times": {"this_property": ["r²SCAN single point with band energies, 5 runs (12 atoms, 150 k-points): from 12 s (bands at 86 k-points) to 16 s (bands at 257 k-points) on 16 vCPUs (AMD EPYC), summing to 66 s.", "r²SCAN single point with band energies (12 atoms, 150 k-points, bands at 1 k-point): 16 s on 4 vCPUs (AMD EPYC).", "BoltzTraP2, band interpolation and Boltzmann transport (12 atoms, 6 bands, 592 irreducible k-points): 9 s on 4 vCPUs (Intel Xeon).", "Together these used 19 vCPU-minutes."]}}